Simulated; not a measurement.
{"formula": "S", "space_group": "R-3", "property": "relaxed structure and ground state", "method": {"name": "PBE", "program": "dft", "in_general": "The crystal is relaxed with density functional theory in a plane-wave PAW code, using PBE, a GGA functional, with spin. DFT starts from a learned potential's guess (PET-MAD or PET-OMat) where that lies near the starting structure, and from the starting structure too where the guess goes far. A few collinear magnetic orders are tried wherever a moment survives, and the relaxation keeps the starting symmetry unless such an order lowers it. All this is at 0 K, for perfectly ordered crystals, without zero-point energy, spin–orbit coupling, a Hubbard U or long-range dispersion forces."}, "caution": "Some of these results are doubtful; see the notes after them.", "structure": {"cell": {"a": 10.996, "c": 5.722}, "sites": [["S", "18f", 0.0421, 0.188, 0.0782]], "relaxed_in": "PBE", "starting_structure": "a measured one from the Crystallography Open Database", "before_relaxation": {"space_group": "R-3", "cell": {"a": 10.818, "c": 4.28}, "sites": [["S", "18f", 0.0428, 0.1882, 0.1055]]}}, "values": {"volume_Å3_per_atom": 33.29, "density_g_per_cm3": 1.6, "formation_energy_eV_per_atom": 0.065, "band_gap_eV": 2.45, "least_direct_gap_eV": 2.62, "magnetic_order": "none"}, "measured": ["Measured at an unlisted temperature: a = 10.818 Å and c = 4.280 Å (Donohue et al., Journal of the American Chemical Society, 1961; COD 9012311). The relaxed volume is 38.1% larger. In the measured cell, the relaxed fractional coordinates put every atom within 0.12 Å of its measured place."], "notes_on_the_results": {"notes": ["Relaxed S: space group R-3, 6 atoms in the primitive cell, 33.29 Å³ per atom, 1.60 g/cm³", "Neighbours: S has 2 S at 2.08 Å (103° apart).", "The strongest bonds, judged by their lengths, form separate S₆ groups, and the shortest contact between those is S–S at 3.76 Å.", "DFT ends in this structure from a learned potential's guess, which lay near the starting structure.", "Formation energy: 0.065 eV per atom, from orthorhombic S₈ (space group Fddd).", "Magnetism: no moments survive from a start with parallel spins.", "Band gap (PBE): 2.45 eV, indirect, from a point near k = (0.04, 0, 0.52) to a point near k = (0.19, 0.67, 0.24). The least direct gap is 2.62 eV, at a point near k = (0.38, 0.61, 0.36). Here k is in the reciprocal axes of the conventional cell."], "on_the_method": {"caveats": ["Its layers, chains or molecules are all but unbound in this functional, so its volume probably depends on where the relaxation stopped."]}}, "run_times": {"this_calculation": ["PBE single point (6 atoms, 56 k-points, spin-polarised): 4 s on 4 vCPUs (Intel Xeon).", "PBE relaxation, 3 runs (6 atoms): from 5 s (54 k-points, 2 steps) to 10 s (56 k-points, 14 steps) on 4 vCPUs (Intel Xeon), summing to 21 s.", "PBE single point with band energies, 3 runs (6 atoms, 54 k-points): from 4 s (bands at 38 k-points) to 6 s (bands at 85 k-points) on 4 vCPUs (Intel Xeon), summing to 15 s.", "Together these used 2.7 vCPU-minutes."]}}